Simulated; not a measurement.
{"formula": "CsLiSeCl6", "space_group": "P312", "property": "spin–orbit splittings at the band edges", "method": {"name": "r²SCAN with spin–orbit coupling", "program": "dft", "known_error": "In our tests on 11 semiconductors with no atom heavier than tellurium, r²SCAN's split-off energies were typically 5% under the measured ones (in Carrier and Wei, arXiv:cond-mat/0403409), while its gaps are usually too narrow, and its spin splittings have had only one test against measurement (Sakano et al., arXiv:1205.3005)."}, "notes": ["The bands, and so the gap, were made self-consistent with spin–orbit coupling, with no atom moved.", "Coordinates of k are in the reciprocal axes of the conventional cell.", "The remaining notes are on the crystal's structure and ground state.", "The gap of a halide in r²SCAN+rVV10 is typically 25 to 35% too narrow, by our tests."], "values": {"r²SCAN_gap_without_the_coupling_eV": 3.3, "r²SCAN_gap_with_the_coupling_eV": 3.15, "valence_top_at": "near k = (0.15, 0.12, 0.5)", "conduction_bottom_at": "near k = (0.33, 0.33, 0.33)", "valence_spin_splitting_meV": 16, "conduction_spin_splitting_meV": 200}, "structure": {"cell": {"a": 6.387, "c": 7.794}, "sites": [["Cs", "1a", 0, 0, 0], ["Li", "1d", "1/3", "2/3", 0.5], ["Se", "1f", "2/3", "1/3", 0.5], ["Cl", "6l", 0.3703, 0.0132, 0.6791]], "relaxed_in": "r²SCAN+rVV10", "starting_structure": "a calculated one from the Alexandria database"}, "ground_state": {"method": "r²SCAN+rVV10", "program": "dft", "energy_above_hull_meV_per_atom": 76, "magnetic_order": "none"}, "notes_on_the_results": {"notes": ["Without the coupling, neither edge is a threefold level that lies clear of the other bands, so no split-off energy is given.", "Spins at the valence edge: the band's two branches lie 16 meV apart. The edge is a valley away from the k-points at which time reversal makes them meet, so it has no linear coefficient. Of such points the band comes nearest to the edge at M, 43 meV lower, near which its branches part by 2αk, with α of 0.07 eV Å roughly along [0 3 1], under 0.05 along [2 1 0], and next to nothing at right angles to both.", "Spins at the conduction edge: the band's two branches lie 197 meV apart, with their spins along [0 0 1]. The edge is a valley away from the k-points at which time reversal makes them meet, so it has no linear coefficient. Of such points the band comes nearest to the edge at Γ, 75 meV higher, near which its branches part by 2αk, with α of 0.28 eV Å across [0 0 1] and 0.08 along it."]}, "run_times": {"this_property": ["r²SCAN single point, 2 runs (9 atoms): 8 s (48 k-points) and 13 s (180 k-points) on 4 vCPUs (Intel Xeon).", "r²SCAN single point with band energies, 2 runs (9 atoms, 48 k-points): 14 s (bands at 26 k-points) and 15 s (bands at 35 k-points) on 4 vCPUs (Intel Xeon).", "r²SCAN+SOC single point with band energies (9 atoms, 48 k-points, with a search for the band edges over many further k-points): 18 s on 16 vCPUs (Intel Xeon).", "Together these used 8.1 vCPU-minutes."]}}